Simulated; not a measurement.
{"formula": "Ti3Sn2O10", "space_group": "Cmm2", "property": "relaxed structure and formation energy", "method": {"name": "r²SCAN", "program": "dft", "known_error": "On oxides and halides in our tests, it missed measured formation enthalpies by 0.07 eV per atom and volumes by 1% on average. Its competing phases and elements may have used any of our builds. Put on one zero, their energies agreed within 0.13 meV per atom in nine of ten, but about one magnetic run in fifty ended in another state."}, "notes": ["A learned potential took the relaxation's first steps, and DFT finished it. No distortion of lower symmetry was looked for, except any that an order of spins or orbitals brings, so the crystal may be unstable against one.", "The values with spin–orbit coupling rest on a further run, with no atom moved. All the others leave it out.", "The hull is built from a list of measured and predicted phases of these elements, in the same method. Most of those were relaxed by a learned potential and then loosely by DFT, which in a few left the potential's cell as it was.", "In our tests the cohesive energies of 22 transition metals missed by 0.4 eV per atom on average, and a compound carries its elements' errors in proportion.", "A label such as Ti1 counts that element's sites, in the structure's order.", "The formation energy is relative to ω-Ti (lower in r²SCAN than its usual form), grey Sn and O₂ molecules.", "Our list of phases has no other structure of this formula, so none was compared.", "The relaxed crystal is itself among the listed phases, one from the Materials Project.", "The gap in r²SCAN is typically 20 to 30% too narrow, by our tests."], "values": {"formation_energy_eV_per_atom": -2.708, "energy_above_hull_meV_per_atom": 36, "cohesive_energy_eV_per_atom": 5.97, "band_gap_eV": 2.2, "gap_is_direct": true, "least_direct_gap_eV": 2.2, "density_g_per_cm3": 5.4, "volume_Å3_per_atom": 11.08, "magnetic_order": "none", "formation_energy_with_spin_orbit_eV_per_atom": -2.704, "band_gap_with_spin_orbit_eV": 2.2, "least_direct_gap_with_spin_orbit_eV": 2.2, "dimensions_of_bonding": 3, "is_polar": true, "nearest_neighbours_Å": {"Ti–O": 1.92, "Sn–O": 2.04}, "neighbours": {"Ti1, Ti2, Ti3, Ti4, Ti5 and Ti6": "6 O at 1.92 to 2.02 Å [TiO₆ octahedron, angles 77 to 102°]", "Sn1, Sn2, Sn3 and Sn4": "6 O at 2.04 to 2.08 Å [SnO₆ octahedron, angles 75 to 103°]", "O1, O5 and O8": "1 Ti at 1.96 to 2.01 Å and 2 Sn at 2.04 to 2.06 Å", "O2, O3, O4 and O10": "2 Ti at 1.93 to 1.98 Å and 1 Sn at 2.05 to 2.08 Å", "O6 and O7": "2 Ti at 1.95 to 1.98 Å and 1 Sn at 2.06 Å", "O9": "3 Ti (1 at 1.92, 1 at 1.98 and 1 at 2.02 Å)"}, "shortest_distances_of_other_pairs_Å": {"Ti–Ti": 2.94, "Ti–Sn": 3.01, "Sn–Sn": 3.11}, "lowest_mixture_of_other_formulas": [{"formula": "TiO2", "space_group": "I4_1/amd", "share_of_atoms": 0.6, "formation_energy_eV_per_atom": -3.326, "structure_is_from": "the Materials Project"}, {"formula": "SnO2", "space_group": "P4_2/mnm", "share_of_atoms": 0.4, "formation_energy_eV_per_atom": -1.869, "structure_is_from": "the Materials Project"}], "energy_above_that_mixture_meV_per_atom": 36}, "structure": {"cell": {"a": 6.591, "b": 6.597, "c": 15.296}, "sites": [["Ti", "2a", 0, 0, 0], ["Ti", "2a", 0, 0, 0.192], ["Ti", "2a", 0, 0, 0.3916], ["Ti", "2a", 0, 0, 0.591], ["Ti", "2b", 0, 0.5, 0.0917], ["Ti", "2b", 0, 0.5, 0.6894], ["Sn", "2a", 0, 0, 0.791], ["Sn", "2b", 0, 0.5, 0.2893], ["Sn", "2b", 0, 0.5, 0.4926], ["Sn", "2b", 0, 0.5, 0.8946], ["O", "4d", 0.297, 0, 0.3909], ["O", "4d", 0.2999, 0, 0.1869], ["O", "4d", 0.2999, 0, 0.5951], ["O", "4d", 0.3011, 0, 0.9993], ["O", "4d", 0.3088, 0, 0.7879], ["O", "4e", 0, 0.1876, 0.2906], ["O", "4e", 0, 0.1877, 0.4907], ["O", "4e", 0, 0.1913, 0.8978], ["O", "4e", 0, 0.1941, 0.0935], ["O", "4e", 0, 0.1994, 0.6858]], "relaxed_in": "r²SCAN", "before_relaxation": {"source": "a calculated one from the Materials Project", "space_group": "Cmm2", "cell": {"a": 6.681, "b": 6.686, "c": 15.433}, "sites": [["Ti", "2a", 0, 0, 0], ["Ti", "2a", 0, 0, 0.1916], ["Ti", "2a", 0, 0, 0.392], ["Ti", "2a", 0, 0, 0.5915], ["Ti", "2b", 0, 0.5, 0.0918], ["Ti", "2b", 0, 0.5, 0.6897], ["Sn", "2a", 0, 0, 0.7908], ["Sn", "2b", 0, 0.5, 0.2898], ["Sn", "2b", 0, 0.5, 0.4937], ["Sn", "2b", 0, 0.5, 0.8948], ["O", "4d", 0.2966, 0, 0.3918], ["O", "4d", 0.3002, 0, 0.1866], ["O", "4d", 0.2998, 0, 0.5965], ["O", "4d", 0.3013, 0, 0.9999], ["O", "4d", 0.3095, 0, 0.7878], ["O", "4e", 0, 0.1862, 0.2909], ["O", "4e", 0, 0.1866, 0.4916], ["O", "4e", 0, 0.1905, 0.8982], ["O", "4e", 0, 0.1931, 0.0933], ["O", "4e", 0, 0.1994, 0.6856]]}}, "notes_on_the_results": {"notes": ["Through its 6 O, each Ti shares edges with 0 to 2 Ti and 0 to 2 Sn, and corners with 0 to 8 Ti (Ti–O–Ti 131 to 134°) and 0 to 8 Sn. Through their 6 O, Sn1 and Sn4 each share edges with 2 Ti, and corners with 4 Ti and 4 Sn (Sn–O–Sn 126°). Through their 6 O, Sn2 and Sn3 each share edges with 1 Ti and 1 Sn, and corners with 8 Ti.", "The TiO₂ in the mixture lies 14 meV per atom below its usual form, which is in space group P4_2/mnm (COD 9001681).", "No moments survive from a start with parallel spins.", "The band gap is direct, at Γ."]}, "run_times": {"relaxation_and_ground_state": ["The learned potential PET-MAD, first guess at the structure, which DFT may not use (30 atoms): 18 s on 4 vCPUs (AMD EPYC).", "r²SCAN single point, 2 runs (30 atoms): 12 s (18 k-points) and 45 s (32 k-points, spin-polarised) on 4 vCPUs (AMD EPYC).", "r²SCAN single point (30 atoms, 120 k-points): 16 s on 16 vCPUs (AMD EPYC).", "r²SCAN relaxation (30 atoms, 32 k-points, 6 steps): 13 s on 16 vCPUs (AMD EPYC).", "r²SCAN single point with band energies (30 atoms, 32 k-points, bands at 62 k-points): 13 s on 16 vCPUs (AMD EPYC).", "r²SCAN single point with band energies (30 atoms, 32 k-points, bands at 4 k-points): 21 s on 4 vCPUs (AMD EPYC).", "r²SCAN+SOC single point with band energies (30 atoms, 18 k-points, bands at 8 k-points): 25 s on 16 vCPUs (AMD EPYC).", "Together these used 24 vCPU-minutes."]}}